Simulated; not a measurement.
{"material": "amorphous Si₇₉B₁₂Ba₉ oxynitride with 19% N", "family": "silicate glasses and oxynitrides", "design": {"base": "Si", "second": "Ba", "second_percent": 9, "third": "B", "third_percent": 12, "fourth": null, "fourth_percent": 0, "nitrogen": 19}, "nominal_atomic_percent": {"B": 4.46, "Ba": 3.35, "N": 11.94, "O": 50.88, "Si": 29.37}, "method": "One cell of this glass, which learned potentials quenched from the melt and DFT then relaxed. One cell's values scatter about the glass's. Springs kept the hot anions from pairing. So fast a quench leaves more disorder than a real glass has, and the composition may really crystallise or unmix. VASP then calculated the cells in r²SCAN+rVV10 at one k-point, without spin. A cell counts as relaxed if no force is over 0.15 eV/Å. A learned potential proposes how the ions follow a strain or a field, and directions in which it slides are pinned. That can leave one cell's modulus a fifth too high. The moduli are Voigt's averages, an upper bound. Neighbours are counted within 1.32 times the cation's usual distance to its three nearest anions, and their means are over the cations. The mean bond length averages each kind of bond's median. The formation energy is from the elements' crystals and molecules, whose runs had their own cutoff and k-meshes, with no correction. The electrons' responses are plain r²SCAN's. The spectrum is of independent electrons on a finer mesh, with the empty bands raised by HSE06's shift. Tauc's line is fitted where α is 30,000 to 200,000 per cm, and no gap is given where it ends well below the cells' lowest transitions. The index is at 633 nm, from ε∞ in a finite field, with that spectrum's dispersion.", "check_against_measurements": {"summary": "Against measurements on dense films and bulk glasses of oxides and oxynitrides, this method's mean error, and its root-mean-square error in a change, were: density 1% low and 5% (45 cases); Young's modulus 18% low and 21% (29 cases); index 1% high and 3% (34 cases); dielectric constant κ 3% low and 37% (76 cases); Tauc gap 13% low and 23% (31 cases, and 1 with no value). Over amorphous materials of all sorts, they were 1% high and 2% for 50 bond lengths, and 1% high and 13% for 53 coordination numbers. No formation energy or thermal conductivity was compared.", "properties": {"density": {"bar": "met", "least_change_taken_as_resolved": "12%"}, "Young's modulus": {"bar": "missed, with an error in a change of 21% (23% among films), against a bar of 11% and 64% for predicting no change", "least_change_taken_as_resolved": "26%"}, "refractive index": {"bar": "missed, with an error in a change of 4.1% among films, against a bar of 3.5% and 19% for predicting no change", "least_change_taken_as_resolved": "7%"}, "dielectric constant κ": {"bar": "missed, with an error in a change of 37% (45% among films), against a bar of 15% and 90% for predicting no change", "least_change_taken_as_resolved": "57%"}, "Tauc gap": {"bar": "missed, with an error in a change of 23%, against a bar of 9% and 39% for predicting no change", "least_change_taken_as_resolved": "26%"}, "mean bond length": {"bar": "missed, with an error in a change of 2.7% among films, against a bar of 2% and 22% for predicting no change", "least_change_taken_as_resolved": "4%"}, "mean coordination number": {"bar": "missed, with an error in a change of 13% (15% among films), against a bar of 10% and 69% for predicting no change", "least_change_taken_as_resolved": "17%"}}}, "caution": "Some of these results are doubtful; see the notes after them.", "atoms_in_the_cell": {"B": 4, "Ba": 4, "N": 12, "O": 50, "Si": 29}, "density_g_per_cm3": 2.766, "youngs_modulus_gpa": 65.198, "mean_coordination": 4.297, "mean_bond_length_angstrom": 1.879, "formation_energy_ev_per_atom": -2.549, "static_dielectric_constant": 5.84, "refractive_index": 1.599, "tauc_gap_ev": 5.336, "bulk_modulus_gpa": 33.363, "shear_modulus_gpa": 27.76, "electronic_dielectric_constant": 2.513, "hse06_gap_between_levels_at_gamma_ev": 4.27, "failures": [], "structure_from_the_learned_potential": {"cubic_cell_side_angstrom": 11.287, "positions_angstrom": {"B": [[9.118, 2.699, 5.187], [1.036, 2.235, 9.857], [5.429, 0.533, 2.299], [9.884, 4.745, 4.951]], "Ba": [[4.302, 8.845, 3.871], [5.443, 8.788, 9.435], [0.176, 3.519, 1.75], [7.389, 4.421, 3.058]], "N": [[10.814, 9.54, 2.709], [1.295, 3.951, 6.481], [1.092, 10.254, 0.865], [8.814, 2.621, 1.356], [10.379, 8.265, 10.306], [2.535, 5.437, 8.512], [5.863, 10.989, 3.386], [1.884, 8.821, 3.359], [9.483, 10.488, 0.391], [8.838, 4.09, 5.408], [10.996, 5.171, 4.355], [5.903, 0.028, 9.89]], "O": [[7.48, 9.261, 4.576], [2.28, 4.864, 3.95], [8.331, 1.356, 10.235], [3.302, 10.991, 10.524], [2.211, 1.447, 6.106], [11.188, 9.124, 5.38], [6.804, 3.343, 11.024], [3.791, 7.63, 7.362], [8.903, 7.925, 6.223], [0.489, 3.405, 10.346], [6.637, 6.474, 1.343], [1.242, 1.291, 10.8], [10.816, 5.61, 11.094], [9.19, 3.811, 10.152], [10.696, 0.935, 2.112], [1.175, 6.697, 6.929], [6.228, 7.588, 6.331], [7.477, 6.615, 4.22], [4.859, 4.576, 0.875], [4.188, 6.327, 5.096], [4.814, 4.302, 9.633], [3.592, 3.108, 7.646], [1.352, 2.102, 8.54], [4.508, 7.227, 11.28], [9.121, 2.255, 3.868], [2.993, 1.744, 3.569], [7.565, 0.822, 7.874], [9.317, 10.531, 6.576], [0.645, 7.455, 1.151], [10.978, 5.037, 8.464], [7.248, 8.931, 2.099], [9.362, 1.827, 6.209], [1.027, 11.274, 4.339], [4.677, 3.985, 3.874], [8.268, 10.108, 9.3], [5.05, 5.349, 7.358], [4.908, 10.393, 5.848], [7.726, 8.323, 10.942], [5.341, 1.925, 2.48], [7.308, 0.486, 5.392], [5.109, 1.729, 5.109], [10.807, 8.816, 7.834], [8.384, 0.009, 2.801], [4.394, 2.131, 11.023], [9.231, 7.078, 1.28], [5.028, 11.265, 1.142], [0.803, 2.693, 4.237], [1.725, 8.03, 9.126], [0.879, 10.36, 9.483], [4.238, 6.28, 2.574]], "Si": [[0.982, 8.867, 1.937], [2.115, 2.603, 7.201], [9.148, 1.409, 2.466], [10.719, 10.68, 1.441], [4.708, 0.517, 10.89], [8.412, 0.559, 6.548], [7.463, 0.282, 9.395], [4.478, 2.363, 3.789], [0.289, 8.869, 9.219], [10.017, 9.091, 6.474], [1.734, 1.376, 4.558], [5.222, 3.522, 10.973], [10.573, 7.158, 0.307], [7.581, 7.77, 5.273], [4.997, 6.206, 1.065], [3.805, 5.361, 3.841], [1.007, 4.245, 4.812], [7.359, 10.123, 3.2], [5.742, 0.199, 5.108], [10.614, 4.491, 9.937], [1.68, 10.982, 10.759], [7.714, 7.7, 1.162], [3.984, 4.537, 8.306], [1.048, 5.197, 7.589], [8.31, 2.721, 11.06], [9.009, 9.399, 10.584], [2.373, 7.088, 8.0], [0.586, 9.701, 4.05], [4.899, 6.702, 6.509]]}}, "structure_relaxed_by_dft": {"cubic_cell_side_angstrom": 11.255, "positions_angstrom": {"B": [[9.11, 2.694, 5.174], [1.0, 2.18, 9.807], [5.447, 0.568, 2.263], [9.796, 4.75, 5.006]], "Ba": [[4.332, 8.834, 3.82], [5.491, 8.759, 9.382], [0.394, 3.405, 1.669], [7.393, 4.388, 3.018]], "N": [[10.792, 9.478, 2.722], [1.313, 3.93, 6.474], [1.092, 10.181, 0.875], [8.91, 2.668, 1.339], [10.337, 8.224, 10.319], [2.558, 5.4, 8.512], [5.872, 11.007, 3.365], [1.898, 8.745, 3.366], [9.451, 10.473, 0.409], [8.761, 4.056, 5.439], [10.917, 5.181, 4.423], [5.846, 0.054, 9.756]], "O": [[7.482, 9.27, 4.564], [2.219, 4.839, 3.905], [8.238, 1.364, 10.277], [3.29, 10.954, 10.513], [2.222, 1.428, 6.074], [11.196, 9.074, 5.402], [6.766, 3.358, 11.174], [3.797, 7.61, 7.379], [8.879, 7.874, 6.189], [0.398, 3.341, 10.26], [6.56, 6.456, 1.335], [1.222, 1.276, 10.796], [10.766, 5.553, 11.072], [9.076, 3.835, 10.061], [10.722, 0.913, 2.127], [1.209, 6.688, 6.924], [6.198, 7.577, 6.266], [7.443, 6.625, 4.149], [4.713, 4.597, 0.835], [4.111, 6.343, 5.075], [4.916, 4.288, 9.563], [3.599, 3.068, 7.641], [1.359, 2.033, 8.509], [4.451, 7.269, 11.24], [9.113, 2.287, 3.842], [2.965, 1.757, 3.53], [7.654, 0.879, 7.87], [9.284, 10.467, 6.548], [0.637, 7.379, 1.175], [10.939, 5.053, 8.429], [7.209, 8.917, 2.095], [9.445, 1.784, 6.144], [1.049, 11.213, 4.316], [4.627, 4.011, 3.844], [8.226, 10.085, 9.296], [5.039, 5.319, 7.283], [4.91, 10.381, 5.808], [7.695, 8.291, 10.926], [5.321, 1.961, 2.445], [7.3, 0.55, 5.398], [5.083, 1.76, 5.078], [10.743, 8.755, 7.85], [8.382, 0.045, 2.794], [4.355, 2.143, 10.971], [9.175, 7.023, 1.303], [5.1, 0.007, 1.089], [0.761, 2.675, 4.245], [1.712, 7.983, 9.152], [0.861, 10.324, 9.462], [4.151, 6.297, 2.547]], "Si": [[0.991, 8.791, 1.95], [2.126, 2.57, 7.184], [9.178, 1.432, 2.451], [10.694, 10.62, 1.456], [4.695, 0.528, 10.819], [8.444, 0.568, 6.524], [7.436, 0.304, 9.362], [4.452, 2.389, 3.755], [0.279, 8.821, 9.225], [9.999, 9.032, 6.466], [1.714, 1.367, 4.539], [5.193, 3.531, 10.951], [10.524, 7.098, 0.337], [7.56, 7.76, 5.228], [4.915, 6.221, 1.048], [3.734, 5.378, 3.818], [0.957, 4.238, 4.817], [7.356, 10.123, 3.182], [5.743, 0.241, 5.089], [10.527, 4.474, 9.878], [1.673, 10.927, 10.744], [7.665, 7.665, 1.179], [4.011, 4.504, 8.272], [1.065, 5.182, 7.574], [8.282, 2.753, 11.054], [8.978, 9.373, 10.578], [2.388, 7.059, 8.027], [0.607, 9.632, 4.057], [4.869, 6.691, 6.474]]}}, "notes_on_the_results": {"known_limit": "Over the 6 cells of amorphous Si₇₉B₁₂Ba₉ oxynitride with 19% N, 3 of the 26 B atoms have only two neighbours. The learned potential's fast quench often leaves such atoms, so boron's coordination here, and the properties that depend on it, needn't be a real glass's."}, "run_times": ["melt and quench on the learned potential PET-MAD-S 1.6 (with VASP's single points, to correct its pressure), 6 runs (97 to 100 atoms): 4,693 to 6,536 s each on 4 vCPUs (AMD EPYC, Intel Xeon).", "r²SCAN+rVV10 relaxation in VASP, 6 runs (97 to 100 atoms): 374 to 1,144 s each on 16 vCPUs (AMD EPYC, Intel Xeon).", "r²SCAN response to a field in VASP, 4 runs (97 to 100 atoms): 850 to 2,157 s each on 16 vCPUs (AMD EPYC, Intel Xeon).", "r²SCAN+rVV10 force constants in VASP, 4 runs (97 to 100 atoms): 676 to 826 s each on 16 vCPUs (AMD EPYC, Intel Xeon).", "r²SCAN+rVV10 elastic constants in VASP, 5 runs (97 to 100 atoms): 1,018 to 1,934 s each on 16 vCPUs (AMD EPYC, Intel Xeon).", "HSE06 levels in VASP, 4 runs (97 to 100 atoms): 168 to 284 s each on 16 vCPUs (AMD EPYC, Intel Xeon).", "r²SCAN optical spectrum in VASP, 4 runs (97 to 100 atoms): 441 to 953 s each on 16 vCPUs (AMD EPYC, Intel Xeon).", "r²SCAN response to a field in VASP (again, by damped steps, as the Born charges had missed their sum rule) (99 atoms): 1,830 s on 16 vCPUs (AMD EPYC).", "r²SCAN+rVV10 elastic constants in VASP, with no result: 879 s on 16 vCPUs (AMD EPYC)."]}